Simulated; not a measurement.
{"formula": "La8GaAl7O24", "space_group": "Pm-3m", "property": "infrared spectrum", "method": {"name": "r²SCAN, from the harmonic vibrations at Γ and the Born charges", "program": "dft", "known_error": "In our tests of r²SCAN on 200 measured infrared and Raman lines of 41 crystals, half of the frequencies were within 1.6% and nine in ten within 7%, soft ones worst, but no intensity was compared with a measurement."}, "notes": ["Only a few kinds of bond are examined in naming a mode's motion, so it may also stretch others.", "The lines are at their harmonic, transverse frequencies, and a negative one is imaginary. Stability away from Γ wasn't calculated. Intensities are areas, averaged over directions and for a mole of the formula as it's written. A relative one has the largest as 100, and is null where symmetry forbids the line. Only the main shares of the kinetic energy are given.", "The remaining notes are on the crystal's structure and ground state.", "The gap in r²SCAN is typically 20 to 30% too narrow, by our tests."], "caution": "Some of these results are doubtful; see the notes after them.", "values": {"infrared_active_lines": 14, "strongest_line_cm-1": null, "as_calculated_for_the_unstable_structure": {"strongest_line_cm-1": 147, "its_intensity_km_per_mol": 14015, "total_intensity_km_per_mol": 37146, "highest_polar_longitudinal_frequency_cm-1": 747, "lines": [{"frequency_cm-1": -126, "symmetry": "T1g", "relative_intensity": null, "raman_active": false, "kinetic_energy": "O 100%"}, {"frequency_cm-1": 49, "symmetry": "T1g", "relative_intensity": null, "raman_active": false, "kinetic_energy": "O 100%"}, {"frequency_cm-1": 88, "symmetry": "Eu", "relative_intensity": null, "raman_active": false, "kinetic_energy": "La 100%"}, {"frequency_cm-1": 91, "symmetry": "A2u", "relative_intensity": null, "raman_active": false, "kinetic_energy": "La 100%"}, {"frequency_cm-1": 92, "symmetry": "T1g", "relative_intensity": null, "raman_active": false, "kinetic_energy": "La 100%"}, {"frequency_cm-1": 94, "symmetry": "T2g", "relative_intensity": null, "raman_active": true, "kinetic_energy": "La 100%"}, {"frequency_cm-1": 124, "symmetry": "T2u", "relative_intensity": null, "raman_active": false, "kinetic_energy": "La 95%"}, {"frequency_cm-1": 125, "symmetry": "T1u", "relative_intensity": 0, "raman_active": false, "kinetic_energy": "La 92%"}, {"frequency_cm-1": 134, "symmetry": "T2g", "relative_intensity": null, "raman_active": true, "kinetic_energy": "La 99%"}, {"frequency_cm-1": 147, "symmetry": "T1u", "relative_intensity": 100, "raman_active": false, "kinetic_energy": "O 49%, La 36%"}, {"frequency_cm-1": 203, "symmetry": "Eg", "relative_intensity": null, "raman_active": true, "kinetic_energy": "La 98%"}, {"frequency_cm-1": 205, "symmetry": "A1g", "relative_intensity": null, "raman_active": true, "kinetic_energy": "La 98%"}, {"frequency_cm-1": 211, "symmetry": "T1u", "relative_intensity": 5, "raman_active": false, "kinetic_energy": "O 49%, Ga 33%, Al 17%"}, {"frequency_cm-1": 226, "symmetry": "T2u", "relative_intensity": null, "raman_active": false, "kinetic_energy": "O 73%, Al 27%"}, {"frequency_cm-1": 284, "symmetry": "T2u", "relative_intensity": null, "raman_active": false, "kinetic_energy": "O 99%"}, {"frequency_cm-1": 290, "symmetry": "T1u", "relative_intensity": 9, "raman_active": false, "kinetic_energy": "O 48%, Ga 39%"}, {"frequency_cm-1": 308, "symmetry": "T2u", "relative_intensity": null, "raman_active": false, "kinetic_energy": "O 79%, Al 21%"}, {"frequency_cm-1": 315, "symmetry": "T1u", "relative_intensity": 3, "raman_active": false, "kinetic_energy": "O 73%, Al 23%"}, {"frequency_cm-1": 323, "symmetry": "T2g", "relative_intensity": null, "raman_active": true, "kinetic_energy": "O 100%"}, {"frequency_cm-1": 341, "symmetry": "T1g", "relative_intensity": null, "raman_active": false, "kinetic_energy": "O 100%"}, {"frequency_cm-1": 346, "symmetry": "T2u", "relative_intensity": null, "raman_active": false, "kinetic_energy": "O 100%"}, {"frequency_cm-1": 353, "symmetry": "T1u", "relative_intensity": 0, "raman_active": false, "kinetic_energy": "Al 60%, O 40%"}, {"frequency_cm-1": 360, "symmetry": "T2g", "relative_intensity": null, "raman_active": true, "kinetic_energy": "O 100%"}, {"frequency_cm-1": 369, "symmetry": "T1g", "relative_intensity": null, "raman_active": false, "kinetic_energy": "O 100%"}, {"frequency_cm-1": 383, "symmetry": "T1u", "relative_intensity": 16, "raman_active": false, "kinetic_energy": "Al 65%, O 32%"}, {"frequency_cm-1": 407, "symmetry": "T2u", "relative_intensity": null, "raman_active": false, "kinetic_energy": "Al 64%, O 36%"}, {"frequency_cm-1": 419, "symmetry": "T1u", "relative_intensity": 93, "raman_active": false, "kinetic_energy": "Al 66%, O 33%"}, {"frequency_cm-1": 466, "symmetry": "T2g", "relative_intensity": null, "raman_active": true, "kinetic_energy": "O 99%"}, {"frequency_cm-1": 476, "symmetry": "Eg", "relative_intensity": null, "raman_active": true, "kinetic_energy": "O 100%", "motion": "stretches Al–O"}, {"frequency_cm-1": 482, "symmetry": "A2g", "relative_intensity": null, "raman_active": false, "kinetic_energy": "O 100%", "motion": "stretches Al–O"}, {"frequency_cm-1": 487, "symmetry": "T1u", "relative_intensity": 4, "raman_active": false, "kinetic_energy": "Al 88%", "motion": "stretches Al–O"}, {"frequency_cm-1": 499, "symmetry": "Eg", "relative_intensity": null, "raman_active": true, "kinetic_energy": "O 100%", "motion": "stretches Al–O"}, {"frequency_cm-1": 523, "symmetry": "T1u", "relative_intensity": 3, "raman_active": false, "kinetic_energy": "Al 71%, O 22%"}, {"frequency_cm-1": 530, "symmetry": "T2g", "relative_intensity": null, "raman_active": true, "kinetic_energy": "O 100%"}, {"frequency_cm-1": 532, "symmetry": "T2u", "relative_intensity": null, "raman_active": false, "kinetic_energy": "Al 74%, O 21%", "motion": "stretches Al–O"}, {"frequency_cm-1": 621, "symmetry": "T1u", "relative_intensity": 0, "raman_active": false, "kinetic_energy": "O 57%, Al 42%"}, {"frequency_cm-1": 636, "symmetry": "T1u", "relative_intensity": 0, "raman_active": false, "kinetic_energy": "O 89%", "motion": "stretches Al–O"}, {"frequency_cm-1": 646, "symmetry": "T2u", "relative_intensity": null, "raman_active": false, "kinetic_energy": "O 91%", "motion": "stretches Al–O"}, {"frequency_cm-1": 651, "symmetry": "T1u", "relative_intensity": 16, "raman_active": false, "kinetic_energy": "O 92%", "motion": "stretches Al–O"}, {"frequency_cm-1": 675, "symmetry": "A1g", "relative_intensity": null, "raman_active": true, "kinetic_energy": "O 98%", "motion": "stretches Al–O"}, {"frequency_cm-1": 680, "symmetry": "Eg", "relative_intensity": null, "raman_active": true, "kinetic_energy": "O 98%", "motion": "stretches Al–O"}, {"frequency_cm-1": 693, "symmetry": "T1u", "relative_intensity": 14, "raman_active": false, "kinetic_energy": "O 86%", "motion": "stretches Al–O and Ga–O"}, {"frequency_cm-1": 742, "symmetry": "Eg", "relative_intensity": null, "raman_active": true, "kinetic_energy": "O 100%", "motion": "stretches Al–O"}, {"frequency_cm-1": 751, "symmetry": "A1g", "relative_intensity": null, "raman_active": true, "kinetic_energy": "O 100%", "motion": "stretches Al–O"}, {"frequency_cm-1": 797, "symmetry": "A1g", "relative_intensity": null, "raman_active": true, "kinetic_energy": "O 100%", "motion": "stretches Al–O"}]}}, "structure": {"cell": {"a": 7.597}, "sites": [["La", "8g", 0.2506, 0.2506, 0.2506], ["Ga", "1a", 0, 0, 0], ["Al", "1b", 0.5, 0.5, 0.5], ["Al", "3c", 0, 0.5, 0.5], ["Al", "3d", 0.5, 0, 0], ["O", "6e", 0.2553, 0, 0], ["O", "6f", 0.2504, 0.5, 0.5], ["O", "12h", 0.2507, 0.5, 0]], "relaxed_in": "r²SCAN", "starting_structure": "a calculated one from the Materials Project"}, "ground_state": {"method": "r²SCAN", "program": "dft", "energy_above_hull_meV_per_atom": 8, "magnetic_order": "none"}, "notes_on_the_results": {"notes": ["By symmetry, the optical modes are 4A1g + 5Eg + 6T2g, seen in Raman spectra alone; 14T1u, seen in infrared spectra alone; and A2g + A2u + Eu + 5T1g + 8T2u, seen in neither.", "The second strongest line, at 419 cm⁻¹, is 93% as strong as the strongest, so a small error could make them change places. No line or strength counts as a value, since the structure is unstable.", "The Born charges, as means over directions and each element's atoms, are 4.46 for La, 3.09 for Ga, 2.94 for Al and −2.47 for O. A flat surface's strongest phonon polariton, at which the permittivity is −1, lies at 727 cm⁻¹, and most of its motion is that of lines of higher frequency than the one at 147 cm⁻¹.", "An imaginary frequency means that in r²SCAN the crystal would distort along that vibration. Moving the atoms along the vibration at 126i cm⁻¹ would lower the space group to P4/m, R-3 or C2/m, or further, depending on how its components are combined."]}, "run_times": {"this_property": ["r²SCAN DFPT Γ-point phonons, permittivity and Born charges with their ground state (40 atoms, 3×3×3 k-mesh, further k-points of its own for the field's response): 86 s on 16 vCPUs (AMD EPYC)."]}}